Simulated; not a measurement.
{"formula": "RhAsTe", "space_group": "Pca2_1", "property": "refractive index and optical absorption", "method": {"name": "r²SCAN by independent particles, moved to HSE06's gap, without excitons, local fields, phonons or spin–orbit coupling", "program": "dft", "known_error": "In our tests on 54 crystals with direct gaps over 1.2 eV, it missed the refractive index measured below the gap by 3% on average, while Abbe numbers were about a quarter too high, and absorption near the edge was often only half the measured."}, "notes": ["If p, d or f levels of Te form a band edge, spin–orbit coupling mixes them, which can brighten a weak or forbidden transition, though not one that parity forbids.", "The onsets share the error of HSE06's gap. In our tests on 13 compounds of Ru, Rh or Os without moments, to which it gave under 2.3 eV, HSE06's gap was always wider than the measured one, by 0.35 eV on average.", "Coordinates of k are in the reciprocal axes of the conventional cell."], "caution": "Some of these results are doubtful; see the notes after them.", "values": {"refractive_index_at_long_wavelengths": 4.46, "electronic_permittivity": 19.9, "refractive_index_at_589_nm": 5.82, "refractive_index_at_589_nm_by_polarisation": {"along a": 5.94, "along b": 5.63, "along c": 5.9}, "birefringence_at_long_wavelengths": 0.071, "birefringence_at_589_nm": 0.313, "abbe_number": null, "onset_of_direct_absorption_at_1_per_μm_eV": 1.39, "onset_above_band_gap_eV": 0.47, "onset_of_direct_absorption_at_10_per_μm_eV": 1.61, "direct_absorption_at_589_nm_per_μm": 41, "efficiency_of_an_ideal_solar_cell_0.5_μm_thick_by_direct_absorption_percent": 18.8}, "structure": {"cell": {"a": 6.204, "b": 6.217, "c": 6.206}, "sites": [["Rh", "4a", 0.0109, 0.2345, 0], ["As", "4a", 0.1251, 0.1197, 0.3709], ["Te", "4a", 0.1185, 0.6365, 0.1152]], "relaxed_in": "r²SCAN", "starting_structure": "a calculated one from the Alexandria database"}, "ground_state": {"method": "r²SCAN", "program": "dft", "energy_above_hull_meV_per_atom": 8, "magnetic_order": "none"}, "notes_on_the_results": {"notes": ["Every transition is moved up by 0.30 eV, which makes the least direct gap 1.37 eV, as in HSE06. The band gap in HSE06 is 0.92 eV, and without phonons nothing is absorbed between the two.", "The transition across r²SCAN's least direct gap, at a point near k = (0, 0.24, 0), is weak: its Kane energy 2|p|²/m is 0.11 eV, as a mean over polarisations (0.33 along a, 0.00 along b and 0.00 along c). The first transition at that point whose mean Kane energy is 1 eV or more lies 2.35 eV higher.", "The polarisations' onsets lie close together: their spread, from where one reaches 1 per μm to where all do, is 0.06 eV.", "Up to 8 eV, the mean ε₂, smoothed by 0.1 eV, has a peak of 31 at 2.6 eV.", "Light of 589 nm lies above the direct gap, so the index there is the real part of a complex one, which we haven't tested and which can change fast with the wavelength. The mean index doesn't rise from 656 nm to 486, where it is 5.79 and 5.24, so it has no Abbe number.", "Sunlight (AM1.5G) offers 52.1 mA/cm² above the band gap of 0.92 eV, of which a film 500 nm thick on a mirror, with no reflection at its front, absorbs 33.1 by direct transitions. With only the radiative loss of a perfect absorber with that gap, a film's efficiency would be 18.8%. With so indirect a gap a real film also absorbs with a phonon's help, as silicon does, and could be far more efficient.", "Spin–orbit coupling, which is left out, narrows the least direct gap by 0.10 eV, and may move the onsets by as much.", "The remaining notes are on the crystal's structure and ground state.", "The crystal lies 8 meV per atom above another structure of this formula, one built by analogy in space group Pbca.", "Without spin–orbit coupling, a narrow gap in r²SCAN of a compound of Sb, Te, Hg or Tl can be too wide as well as too narrow."]}, "run_times": {"this_property": ["HSE06 single point with band energies (12 atoms, 54 k-points, bands at 11 k-points): 46 s on 16 vCPUs (AMD EPYC).", "HSE06 single point (12 atoms, 54 k-points): 28 s on 16 vCPUs (AMD EPYC).", "r²SCAN single point with independent-particle optics (12 atoms, 128 k-points, 163 bands, k·p interpolation between the k-points): 2.0 min on 4 vCPUs (AMD EPYC).", "r²SCAN single point with independent-particle optics (12 atoms, 128 k-points, 1 k-point for the optics, 38 empty bands): 47 s on 4 vCPUs (AMD EPYC).", "Together these used 31 vCPU-minutes."]}}